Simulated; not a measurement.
{"title": "First ligand exchange, on α-cristobalite SiO₂(101) with 4.9 single silanols per nm²: MgCp₂ binds at O–H and loses Cp as CpH", "sort": "first ligand exchange", "process": "Steps of this sort occur in a precursor's half-cycle of atomic layer deposition. These molecules and this surface are one of many combinations that were calculated for comparison, and need not be a working process.", "equation": "O–H* + MgCp₂ → O–Mg(C₅H₅)* + CpH", "notation": "A star marks what is bound to the surface. Cp is cyclopentadienyl.", "surface": "α-cristobalite SiO₂(101) with 4.9 single silanols per nm²", "molecules": ["MgCp₂, bis(cyclopentadienyl)magnesium", "CpH, cyclopentadiene"], "series": [{"series": "on several surfaces: MgCp₂ binds at X–H and loses Cp as CpH", "what_changes": "the surface", "here": "α-cristobalite SiO₂(101) with 4.9 single silanols per nm²"}, {"series": "on α-cristobalite SiO₂(101) with 4.9 single silanols per nm²: M(C₅H₅)₂ binds at O–H and loses Cp as CpH", "what_changes": "the central atom M", "here": "Mg"}, {"series": "on α-cristobalite SiO₂(101) with 4.9 single silanols per nm²: MgL₂ binds at O–H and loses L as HL", "what_changes": "the ligand L", "here": "Cp"}, {"series": "on α-cristobalite SiO₂(101) with 4.9 single silanols per nm²: MgCp₂ loses one Cp after another, the first as it arrives from the gas", "what_changes": "the number of ligands already lost", "here": 0}], "method": {"slab": "The slab was cut from the bulk crystal, with two sheets of tetrahedra. Its lowest layers are held at the bulk's places, and their cut bonds are capped with H. Its top was annealed with the learned potential PET-MAD-S 1.6, and r²SCAN+rVV10 then chose among several forms. The cell has r²SCAN+rVV10's own lattice constants. For this record DFT relaxed all but the 40 held atoms of the slab's 112 (Si₃₂H₁₆O₆₄), in a periodic cell of 12.86 by 12.86 Å at 99° (1.63 nm²) that is 25 Å high.", "dft": "Plane-wave PAW DFT in our DFT code, with a cutoff of 540 eV (around which the plane waves fade out), the Γ point alone, Gaussian smearing of 0.01 eV and a dipole correction. Each gas is one molecule in a box, at the same cutoff. Structures were converged on r²SCAN+rVV10's own forces, to 0.03 eV/Å unless a doubt says otherwise, by our optimiser, in which a learned potential only chooses the next point. Each energy is then a single point with a search for lower electronic states, magnetic ones included. The values in HSE06-D3(BJ), rev-vdW-DF2, RPBE and ωB97M-V are such single points on r²SCAN+rVV10's structures, and not those methods' own minima or saddles. RPBE has no dispersion term, so can put a state that dispersion binds, as it does a large adsorbed molecule, far too high.", "search": "Paths were searched with the potential PET-MAD (PET-MAD-S 1.6, learned from r²SCAN without spin), with D3(BJ) added. From 16 choices of reacting atoms it relaxed 222 poses with the bonds half made, tried to climb from 32 of them to saddles, and drove the bonds from 20 other starts, and found 40 paths, repeats included. The choices were of these sorts: at an OH bonded to one Si, with that group's own hydrogen; at an OH bonded to one Si, with the proton of a neighbour, an OH bonded to one Si; at an OH bonded to one Si, with that group's own hydrogen, from a start that also touches an OH bonded to one Si. A second learned potential made 179 further searches for saddles and relaxed 200 poses of the adsorbed gas. The path that is given began as the second potential's proposal. 10 of the lowest paths were then tried in DFT. The record gives one that runs downhill from the gas if there is one, and otherwise the lowest, preferring those without side reactions. Each saddle has a negative curvature in DFT, and was followed down on both sides. A lower path, or another reaction altogether, may exist. Any barrier between the gas and the path's start wasn't searched for in DFT.", "zero_point_terms": "They are harmonic, from the vibrations of 14 atoms at and around the reacting bonds, with all the others held. Each is for r²SCAN+rVV10's own states, and needn't suit a method whose value is between others. None is given for a value whose free molecule isn't wholly among those atoms.", "warnings": "The optimiser's points go through the program's interface for dynamics, which can warn of a trajectory's energy whenever the search jumps to an unrelated structure. A real change of electronic state at a given structure shows against its single point, and is then listed as a doubt."}, "known_errors": ["This sort of step missed our check against measurements. Against 4 measured apparent activation energies, of silanes with silica's OH and of water with Al–CH₃, with zero-point terms added, r²SCAN+rVV10 was off by 0.27 eV on average (31% of their mean size), and too low in 2. On the same structures the error was 0.26 eV (30%) in HSE06-D3(BJ), 0.28 eV (33%) in rev-vdW-DF2, 0.48 eV (56%) in RPBE. Of 5 differences over 0.3 eV between those cases, r²SCAN+rVV10 had the right sign in 3, and was off by 0.45 eV (55%) on average. One reference was measured in supercritical CO₂, and one is our slope through two measured rates. No barrier of a metal precursor, or on a nitride, was checked. As a rough test of energies, one molecule's ligand exchanges in r²SCAN+rVV10 released this share of a whole cycle's measured heat, which includes the film's condensation: 72% for Al₂O₃.", "In 97 random steps of this kind, searched with one potential, a second search with twice the tries found a path more than 0.1 eV lower, or one with no barrier, in 16, where barriers averaged 0.9 eV. Three slower ones hadn't ended, and neither search can find a mechanism that wasn't among its routes.", "On our structures, mostly of non-metals, VASP's single points repeated 133 of r²SCAN+rVV10's barriers to 0.008 eV on average (1% of their mean size), and 159 reaction energies to 0.012 eV (1%). A finer k-mesh moved such values by under 0.01 eV on average (under 1%), and by 0.17 eV at most.", "Energies are electronic ones, extrapolated to no smearing, with no zero-point, thermal or entropy terms and no spin–orbit coupling. They hold for this slab and coverage, and the slab's size wasn't varied for this case."], "reacting_bonds": {"site_and_mechanism": "at an OH bonded to one Si, with that group's own hydrogen", "bonds_to_form": ["H109–C124", "Mg113–O105"], "bonds_to_break": ["O105–H109"], "bonds_free_to_break_or_stay": ["Mg113–C124", "Mg113–C125", "Mg113–C126", "Mg113–C127", "Mg113–C128"]}, "outcome": "Two saddles were found on the path. The path's largest rise is from the path's end to the products apart.", "values": [{"quantity": "barrier", "definition": "The energy of saddle 2 less that of intermediate 1. It's the path's largest rise from a minimum to a later saddle. In RPBE, another of the path's saddles or minima gives a larger value, which is the one given.", "eV": {"r²SCAN+rVV10": 0.35, "HSE06-D3(BJ)": 0.42, "rev-vdW-DF2": 0.3, "RPBE": 0.39, "ωB97M-V": 0.48}, "agreement": "The slab's 4 methods with dispersion span 0.18 eV, or 51% of r²SCAN+rVV10's value.", "zero_point_term_to_add_eV": {"r²SCAN+rVV10": -0.11}}, {"quantity": "saddle's energy from the gas", "definition": "The energy of saddle 2 less that of the reactants apart. It's negative where the saddle lies below the gas's level.", "eV": {"r²SCAN+rVV10": -0.49, "HSE06-D3(BJ)": -0.5, "rev-vdW-DF2": -0.43, "RPBE": 0.57, "ωB97M-V": -0.35}, "agreement": "The slab's 4 methods with dispersion agree on the sign, and span 0.15 eV, or 31% of r²SCAN+rVV10's value. RPBE, without dispersion, has the opposite sign to r²SCAN+rVV10."}, {"quantity": "reverse barrier", "definition": "The energy of saddle 2 less that of the path's end. It's the largest such rise on the way back from the path's end.", "eV": {"r²SCAN+rVV10": 0.54, "HSE06-D3(BJ)": 0.56, "rev-vdW-DF2": 0.55, "RPBE": 0.64, "ωB97M-V": 0.75}, "agreement": "The slab's 4 methods with dispersion span 0.21 eV, or 39% of r²SCAN+rVV10's value.", "zero_point_term_to_add_eV": {"r²SCAN+rVV10": -0.13}}, {"quantity": "largest rise", "definition": "Each method's own largest rise from one state to a later one, between the reactants and the products, among the states that it calculated. In r²SCAN+rVV10 it's from the path's end to the products apart.", "eV": {"r²SCAN+rVV10": 0.71, "HSE06-D3(BJ)": 0.64, "rev-vdW-DF2": 0.58, "RPBE": 0.57, "ωB97M-V": 0.7}, "agreement": "The slab's 4 methods with dispersion span 0.13 eV, or 18% of r²SCAN+rVV10's value.", "zero_point_term_to_add_eV": {"r²SCAN+rVV10": -0.04}}, {"quantity": "adsorption energy", "definition": "The energy of intermediate 1 less that of the reactants apart. It's negative where the gas binds, before it reacts. In that state a ligand has slipped on its centre (Mg113–C124, Mg113–C125 and Mg113–C128 parted). Only places near the reacting sites were searched.", "eV": {"r²SCAN+rVV10": -0.84, "HSE06-D3(BJ)": -0.92, "rev-vdW-DF2": -0.73, "RPBE": 0.27, "ωB97M-V": -0.83}, "agreement": "The slab's 4 methods with dispersion agree on the sign, and span 0.19 eV, or 23% of r²SCAN+rVV10's value. RPBE, without dispersion, has the opposite sign to r²SCAN+rVV10."}, {"quantity": "reaction energy", "definition": "The energy of the products apart less that of the reactants apart. It's negative where the step releases energy. The surface after was relaxed from this path's end, and may not be in its lowest form.", "eV": {"r²SCAN+rVV10": -0.32, "HSE06-D3(BJ)": -0.42, "rev-vdW-DF2": -0.4, "RPBE": -0.13, "ωB97M-V": -0.4}, "agreement": "The slab's 4 methods with dispersion agree on the sign, and span 0.10 eV, or 31% of r²SCAN+rVV10's value. RPBE, without dispersion, has the same sign as r²SCAN+rVV10."}, {"quantity": "reaction energy to the lowest product found", "definition": "The same equation's energy, to the lowest product of a separate search over sites and conformers, which a learned potential proposed and DFT relaxed. No path to that product was calculated. This case's series take this value. Its route or site, before it relaxed: at an OH bonded to one Si, with that group's own hydrogen, from a start that also touches an OH bonded to one Si. In it O98 is bonded to Si74 and Mg113; O105 is bonded to H109, Si81 and Mg113; Mg113 is bonded to O98, O105, C116, C117, C115, C118 and C114.", "eV": {"r²SCAN+rVV10": -0.81, "HSE06-D3(BJ)": -0.87, "rev-vdW-DF2": -0.86, "RPBE": -0.58, "ωB97M-V": -0.89}, "agreement": "The slab's 4 methods with dispersion agree on the sign, and span 0.08 eV, or 10% of r²SCAN+rVV10's value. RPBE, without dispersion, has the same sign as r²SCAN+rVV10."}, {"quantity": "reaction energy before anything leaves", "definition": "The energy of the path's end less that of the reactants apart.", "eV": {"r²SCAN+rVV10": -1.03, "HSE06-D3(BJ)": -1.06, "rev-vdW-DF2": -0.98, "RPBE": -0.07, "ωB97M-V": -1.11}, "agreement": "The slab's 4 methods with dispersion agree on the sign, and span 0.13 eV, or 13% of r²SCAN+rVV10's value. RPBE, without dispersion, has the same sign as r²SCAN+rVV10."}, {"quantity": "desorption energy of what leaves", "definition": "The energy of the products apart less that of the path's end. It includes the surface's relaxation afterwards, and no barrier to it was searched for.", "eV": {"r²SCAN+rVV10": 0.71, "HSE06-D3(BJ)": 0.64, "rev-vdW-DF2": 0.58, "RPBE": -0.06, "ωB97M-V": 0.7}, "agreement": "The slab's 4 methods with dispersion agree on the sign, and span 0.13 eV, or 18% of r²SCAN+rVV10's value. RPBE, without dispersion, has the opposite sign to r²SCAN+rVV10.", "zero_point_term_to_add_eV": {"r²SCAN+rVV10": -0.04}}], "rate_constants": {"about": "log₁₀ of rates in s⁻¹ over one saddle at one site, by harmonic transition-state theory. Each takes its method's energies, and r²SCAN+rVV10's quantum vibrations of the atoms that the zero-point terms cover, with those under 50 cm⁻¹ raised to that. The spread is that of the methods with dispersion. It isn't the whole error, since tunnelling, other paths, anharmonic motion and the other atoms' entropy are left out. None is given where a barrier is too low for the theory, or from a molecule that the method binds by under 3kT. They haven't been checked against measurements, and aren't rates of growth or etching.", "tables": [{"of": "From intermediate 1 over saddle 2. The molecule can desorb instead, so this doesn't rank gases by how readily they react. In RPBE another saddle or minimum gives a larger rise, so there the step is probably slower. The products lie above this saddle, so the whole step can be far slower.", "rates": [{"celsius": 100, "log10_per_second": {"r²SCAN+rVV10": 9.3, "HSE06-D3(BJ)": 8.3, "rev-vdW-DF2": 10.0, "RPBE": null, "ωB97M-V": 7.5}, "spread_in_decades": 2.5}, {"celsius": 200, "log10_per_second": {"r²SCAN+rVV10": 10.0, "HSE06-D3(BJ)": 9.2, "rev-vdW-DF2": 10.5, "RPBE": null, "ωB97M-V": 8.6}, "spread_in_decades": 1.9}, {"celsius": 300, "log10_per_second": {"r²SCAN+rVV10": 10.4, "HSE06-D3(BJ)": 9.8, "rev-vdW-DF2": 10.9, "RPBE": null, "ωB97M-V": 9.3}, "spread_in_decades": 1.6}, {"celsius": 400, "log10_per_second": {"r²SCAN+rVV10": 10.8, "HSE06-D3(BJ)": 10.2, "rev-vdW-DF2": 11.2, "RPBE": null, "ωB97M-V": 9.8}, "spread_in_decades": 1.4}]}, {"of": "Backwards from the path's end over saddle 2. The molecule can desorb instead, so this doesn't rank gases by how readily they react.", "rates": [{"celsius": 100, "log10_per_second": {"r²SCAN+rVV10": 6.8, "HSE06-D3(BJ)": 6.5, "rev-vdW-DF2": 6.6, "RPBE": null, "ωB97M-V": 3.8}, "spread_in_decades": 3.0}, {"celsius": 200, "log10_per_second": {"r²SCAN+rVV10": 8.0, "HSE06-D3(BJ)": 7.7, "rev-vdW-DF2": 7.8, "RPBE": null, "ωB97M-V": 5.6}, "spread_in_decades": 2.4}, {"celsius": 300, "log10_per_second": {"r²SCAN+rVV10": 8.7, "HSE06-D3(BJ)": 8.5, "rev-vdW-DF2": 8.6, "RPBE": null, "ωB97M-V": 6.8}, "spread_in_decades": 1.9}, {"celsius": 400, "log10_per_second": {"r²SCAN+rVV10": 9.3, "HSE06-D3(BJ)": 9.1, "rev-vdW-DF2": 9.2, "RPBE": null, "ωB97M-V": 7.7}, "spread_in_decades": 1.6}]}]}, "states": {"about": "All of these are r²SCAN+rVV10's, unless a key names another method. An atom's number is its place in the cell, and a bonded neighbour is any atom within about 1.3 times the sum of the covalent radii, which at a saddle can be a mere contact. Energies count from the surface before the step, with any arriving gas far away. An imaginary wavenumber is from DFT's curvature along a direction that the optimiser's model gave, so its size is a lower limit. Stiff vibrations are the harmonic ones above 1300 cm⁻¹, of the atoms around the reacting bonds alone. A slab's gap and edges are those of the whole thin slab at its k-points, surface states and underside included, so they aren't the material's own. Where a molecule has no bound empty level, its LUMO is a state of its box. The dipole is the whole cell's, and is positive where its positive end is on top.", "in_order": [{"state": "the surface before the step", "is": "a minimum", "lengths_Å": {"O105–H109": 0.96}, "stiff_vibrations_per_cm": [3805], "bonded_neighbours_Å": {"O105": "H109 0.96, Si81 1.63", "H109": "O105 0.96"}, "bader_charges_e": {"O105": -1.45, "H109": 0.62}, "gap_eV": {"r²SCAN+rVV10": 6.72, "HSE06-D3(BJ)": 7.77}, "band_edges_from_the_vacuum_eV": {"r²SCAN+rVV10": {"highest_filled": -8.31, "lowest_empty": -1.59}, "HSE06-D3(BJ)": {"highest_filled": -9.17, "lowest_empty": -1.4}}, "dipole_e_Å": -0.08}, {"state": "the arriving gas", "is": "a molecule of MgC₁₀H₁₀", "lengths_Å": {"Mg113–C124": 2.32, "Mg113–C125": 2.32, "Mg113–C126": 2.32, "Mg113–C127": 2.32, "Mg113–C128": 2.32}, "bonded_neighbours_Å": {"Mg113": "10 C at 2.32 to 2.32", "C124": "H129 1.08, C128 1.42, C125 1.42, Mg113 2.32", "C125": "H130 1.08, C126 1.42, C124 1.42, Mg113 2.32", "C126": "H131 1.08, C125 1.42, C127 1.42, Mg113 2.32", "C127": "H132 1.08, C128 1.42, C126 1.42, Mg113 2.32", "C128": "H133 1.08, C124 1.42, C127 1.42, Mg113 2.32"}, "bader_charges_e": {"Mg113": 1.71, "C124": -0.2, "C125": -0.2, "C126": -0.2, "C127": -0.2, "C128": -0.2}, "homo_lumo_gap_eV": {"r²SCAN+rVV10": 5.27, "HSE06-D3(BJ)": 5.42}}, {"state": "the path's start", "is": "a minimum", "energy_eV": -0.71, "lengths_Å": {"H109–C124": 3.83, "Mg113–O105": 4.13, "O105–H109": 0.96, "Mg113–C124": 2.31, "Mg113–C125": 2.31, "Mg113–C126": 2.31, "Mg113–C127": 2.32, "Mg113–C128": 2.32}, "bonded_neighbours_Å": {"O105": "H109 0.96, Si81 1.62", "H109": "O105 0.96", "Mg113": "10 C at 2.30 to 2.36", "C124": "H129 1.08, C125 1.42, C128 1.42, Mg113 2.31", "C125": "H130 1.08, C126 1.42, C124 1.42, Mg113 2.31", "C126": "H131 1.08, C125 1.42, C127 1.42, Mg113 2.31", "C127": "H132 1.08, C128 1.42, C126 1.42, Mg113 2.32", "C128": "H133 1.08, C127 1.42, C124 1.42, Mg113 2.32"}, "bader_charges_e": {"O105": -1.45, "H109": 0.62, "Mg113": 1.71, "C124": -0.21, "C125": -0.2, "C126": -0.21, "C127": -0.21, "C128": -0.2, "sum over the atoms from the gas": 0.03}, "gap_eV": {"r²SCAN+rVV10": 4.42, "HSE06-D3(BJ)": 4.99}, "dipole_e_Å": 0.23}, {"state": "saddle 1", "is": "a saddle", "energy_eV": -0.59, "lengths_Å": {"H109–C124": 2.91, "Mg113–O105": 2.95, "O105–H109": 0.96, "Mg113–C124": 2.36, "Mg113–C125": 2.34, "Mg113–C126": 2.34, "Mg113–C127": 2.36, "Mg113–C128": 2.36}, "angles_deg": {"O105–H109–C124": 92, "Mg113–C124–H109": 81, "H109–O105–Mg113": 114, "C124–Mg113–O105": 70, "C125–Mg113–O105": 82, "C126–Mg113–O105": 117, "C127–Mg113–O105": 128, "C128–Mg113–O105": 97}, "imaginary_wavenumber_per_cm": 44, "bonded_neighbours_Å": {"O105": "H109 0.96, Si81 1.63", "H109": "O105 0.96", "Mg113": "10 C at 2.32 to 2.41", "C124": "H129 1.08, C125 1.42, C128 1.42, Mg113 2.36", "C125": "H130 1.08, C124 1.42, C126 1.42, Mg113 2.34", "C126": "H131 1.08, C127 1.41, C125 1.42, Mg113 2.34", "C127": "H132 1.08, C126 1.41, C128 1.42, Mg113 2.36", "C128": "H133 1.08, C127 1.42, C124 1.42, Mg113 2.36"}, "bader_charges_e": {"O105": -1.46, "H109": 0.62, "Mg113": 1.73, "C124": -0.19, "C125": -0.2, "C126": -0.19, "C127": -0.17, "C128": -0.21}, "gap_eV": {"r²SCAN+rVV10": 4.09, "HSE06-D3(BJ)": 4.67}, "dipole_e_Å": 0.01}, {"state": "intermediate 1", "is": "a minimum", "energy_eV": -0.84, "lengths_Å": {"H109–C124": 2.18, "Mg113–O105": 2.04, "O105–H109": 0.99, "Mg113–C124": 3.32, "Mg113–C125": 2.99, "Mg113–C126": 2.32, "Mg113–C127": 2.3, "Mg113–C128": 2.96}, "bonded_neighbours_Å": {"O105": "H109 0.99, Si81 1.65, Mg113 2.04", "H109": "O105 0.99", "Mg113": "O105 2.04, C127 2.30, C126 2.32, C115 2.34, C116 2.35, C114 2.36, C117 2.37, C118 2.39", "C124": "H129 1.08, C125 1.41, C128 1.41", "C125": "H130 1.08, C124 1.41, C126 1.41", "C126": "H131 1.08, C125 1.41, C127 1.43, Mg113 2.32", "C127": "H132 1.08, C128 1.41, C126 1.43, Mg113 2.30", "C128": "H133 1.08, C127 1.41, C124 1.41"}, "bader_charges_e": {"O105": -1.54, "H109": 0.64, "Mg113": 1.72, "C124": -0.12, "C125": -0.09, "C126": -0.27, "C127": -0.27, "C128": -0.13}, "gap_eV": {"r²SCAN+rVV10": 4.0, "HSE06-D3(BJ)": 4.61}, "dipole_e_Å": -0.1}, {"state": "saddle 2", "is": "a saddle", "energy_eV": -0.49, "lengths_Å": {"H109–C124": 1.36, "Mg113–O105": 1.96, "O105–H109": 1.3, "Mg113–C124": 3.13, "Mg113–C125": 2.91, "Mg113–C126": 2.4, "Mg113–C127": 2.41, "Mg113–C128": 2.91}, "angles_deg": {"O105–H109–C124": 161, "Mg113–C124–H109": 48, "H109–O105–Mg113": 94, "C124–Mg113–O105": 57, "C125–Mg113–O105": 70, "C126–Mg113–O105": 98, "C127–Mg113–O105": 102, "C128–Mg113–O105": 75}, "imaginary_wavenumber_per_cm": 988, "bonded_neighbours_Å": {"O105": "Si81 1.61, Mg113 1.96", "H109": "C124 1.36", "Mg113": "O105 1.96, C115 2.33, C116 2.34, C114 2.36, C117 2.36, C118 2.37, C126 2.40, C127 2.41", "C124": "H129 1.08, H109 1.36, C125 1.44, C128 1.44", "C125": "H130 1.08, C126 1.39, C124 1.44", "C126": "H131 1.08, C125 1.39, C127 1.45, Mg113 2.40", "C127": "H132 1.08, C128 1.38, C126 1.45, Mg113 2.41", "C128": "H133 1.08, C127 1.38, C124 1.44"}, "bader_charges_e": {"O105": -1.58, "H109": 0.44, "Mg113": 1.73, "C124": -0.21, "C125": -0.05, "C126": -0.22, "C127": -0.21, "C128": -0.09}, "gap_eV": {"r²SCAN+rVV10": 4.42, "HSE06-D3(BJ)": 5.15}, "dipole_e_Å": 0.29}, {"state": "the path's end", "is": "a minimum", "energy_eV": -1.03, "lengths_Å": {"H109–C124": 1.09, "Mg113–O105": 1.88, "O105–H109": 2.48, "Mg113–C124": 3.3, "Mg113–C125": 2.9, "Mg113–C126": 2.49, "Mg113–C127": 2.6, "Mg113–C128": 3.06}, "bonded_neighbours_Å": {"O105": "Si81 1.59, Mg113 1.88", "H109": "C124 1.09", "Mg113": "O105 1.88, C118 2.35, C117 2.35, C114 2.35, C116 2.36, C115 2.36, C126 2.49, C127 2.60", "C124": "H109 1.09, H129 1.10, C125 1.49, C128 1.49", "C125": "H130 1.08, C126 1.36, C124 1.49", "C126": "H131 1.08, C125 1.36, C127 1.47, Mg113 2.49", "C127": "H132 1.08, C128 1.35, C126 1.47, Mg113 2.60", "C128": "H133 1.08, C127 1.35, C124 1.49"}, "bader_charges_e": {"O105": -1.67, "H109": 0.12, "Mg113": 1.73, "C124": 0.0, "C125": -0.05, "C126": -0.18, "C127": -0.14, "C128": -0.05}, "gap_eV": {"r²SCAN+rVV10": 3.4, "HSE06-D3(BJ)": 4.22}, "dipole_e_Å": 0.7}, {"state": "the surface after the step", "is": "a minimum", "lengths_Å": {"Mg113–O105": 1.91}, "bonded_neighbours_Å": {"O105": "Si81 1.58, Mg113 1.91", "Mg113": "O105 1.91, O85 2.21, C118 2.29, C117 2.30, C114 2.30, C115 2.31, C116 2.32, Si81 2.67"}, "bader_charges_e": {"O105": -1.66, "Mg113": 1.73}, "gap_eV": {"r²SCAN+rVV10": 4.4, "HSE06-D3(BJ)": 5.04}, "band_edges_from_the_vacuum_eV": {"r²SCAN+rVV10": {"highest_filled": -6.07, "lowest_empty": -1.67}, "HSE06-D3(BJ)": {"highest_filled": -6.51, "lowest_empty": -1.47}}, "dipole_e_Å": -0.11, "other_bonds_since_the_reactants": "O85–Mg113 formed"}, {"state": "the leaving gas", "is": "a molecule of C₅H₆", "lengths_Å": {"H109–C124": 1.1}, "bonded_neighbours_Å": {"H109": "C124 1.10", "C124": "H109 1.10, H129 1.10, C125 1.50, C128 1.50", "C125": "H130 1.08, C126 1.35, C124 1.50", "C126": "H131 1.08, C125 1.35, C127 1.46", "C127": "H132 1.08, C128 1.35, C126 1.46", "C128": "H133 1.08, C127 1.35, C124 1.50"}, "bader_charges_e": {"H109": 0.03, "C124": 0.02, "C125": -0.05, "C126": -0.04, "C127": -0.04, "C128": -0.05}, "homo_lumo_gap_eV": {"r²SCAN+rVV10": 4.15, "HSE06-D3(BJ)": 5.0}}]}, "structures": {"about": "Positions in Å of the reacting groups and the atoms that hold them, with the vacuum along +z. The slab is periodic in its plane, so two bonded atoms may be printed a cell apart. The minima and saddles are r²SCAN+rVV10's.", "the path's start": "Si81 5.09 12.19 12.79; O105 4.95 11.51 14.25; H109 4.82 10.56 14.27; Mg113 4.29 14.54 16.97; C114 4.47 16.47 15.68; C115 5.03 15.38 14.95; C116 6.17 14.93 15.66; C117 6.32 15.73 16.82; C118 5.27 16.68 16.83; H119 3.58 17.03 15.40; H120 4.64 14.98 14.03; H121 6.81 14.11 15.36; H122 7.10 15.64 17.56; H123 5.11 17.44 17.59; C124 2.87 12.75 16.72; C125 3.92 12.36 17.60; C126 3.84 13.16 18.76; C127 2.74 14.05 18.61; C128 2.14 13.79 17.35; H129 2.70 12.34 15.74; H130 4.65 11.60 17.40; H131 4.48 13.09 19.62; H132 2.40 14.77 19.34; H133 1.28 14.31 16.94", "saddle 1": "Si81 5.12 12.21 12.79; O105 5.01 11.66 14.32; H109 4.72 10.75 14.44; Mg113 4.32 13.46 16.56; C114 4.24 15.75 15.94; C115 5.00 15.02 14.98; C116 6.17 14.53 15.63; C117 6.12 14.96 16.98; C118 4.94 15.71 17.17; H119 3.30 16.24 15.75; H120 4.73 14.89 13.95; H121 6.95 13.94 15.17; H122 6.86 14.74 17.74; H123 4.61 16.16 18.10; C124 3.01 11.50 16.67; C125 4.03 11.42 17.66; C126 3.79 12.45 18.61; C127 2.65 13.17 18.20; C128 2.17 12.59 17.00; H129 2.90 10.84 15.83; H130 4.82 10.68 17.70; H131 4.39 12.65 19.48; H132 2.22 14.02 18.71; H133 1.28 12.90 16.46", "saddle 2": "Si81 5.08 12.23 12.84; O105 4.86 11.79 14.37; H109 4.40 10.73 14.97; Mg113 5.01 12.85 16.01; C114 4.23 15.06 16.23; C115 5.13 15.01 15.13; C116 6.42 14.67 15.63; C117 6.31 14.53 17.03; C118 4.97 14.77 17.40; H119 3.18 15.30 16.16; H120 4.85 15.14 14.09; H121 7.32 14.53 15.04; H122 7.13 14.30 17.71; H123 4.57 14.75 18.41; C124 3.96 9.90 15.95; C125 5.22 10.02 16.63; C126 5.12 11.03 17.58; C127 3.75 11.51 17.57; C128 3.05 10.79 16.62; H129 3.66 9.02 15.38; H130 6.12 9.48 16.37; H131 5.90 11.36 18.25; H132 3.34 12.25 18.24; H133 1.99 10.90 16.42", "the path's end": "Si81 5.00 12.25 12.83; O105 4.64 11.73 14.29; H109 3.84 9.52 15.09; Mg113 4.81 12.66 15.91; C114 4.03 14.84 16.33; C115 4.95 14.92 15.25; C116 6.23 14.54 15.73; C117 6.10 14.21 17.11; C118 4.75 14.40 17.48; H119 2.98 15.08 16.28; H120 4.69 15.17 14.23; H121 7.14 14.46 15.15; H122 6.91 13.92 17.76; H123 4.34 14.28 18.47; C124 3.74 9.55 16.18; C125 5.00 9.92 16.87; C126 4.76 10.95 17.72; C127 3.35 11.34 17.60; C128 2.75 10.54 16.70; H129 3.44 8.53 16.46; H130 5.94 9.41 16.73; H131 5.47 11.40 18.41; H132 2.87 12.12 18.18; H133 1.71 10.57 16.39"}, "run_times": ["search for the step's paths with the learned potential PET-MAD and D3(BJ) (133 atoms): 3,938 s on 16 vCPUs (AMD EPYC).", "first guesses at the step's saddles with the learned potential PET-MAD and D3(BJ) (133 atoms): 565 s on 16 vCPUs (AMD EPYC).", "searches for saddles and their ends with a learned potential, and not DFT, 3 runs (133 atoms): 25 to 144 s each on one shared H100.", "turning groups about their bonds, with no energies: 2 s on 4 vCPUs (AMD EPYC).", "relaxations with a learned potential, and not DFT, 2 runs (122 to 133 atoms): 38 to 42 s each on one shared H100.", "checks of the proposed structures with the learned potential PET-MAD and D3(BJ), 2 runs (133 atoms): 59 to 647 s each on 8 vCPUs (AMD EPYC).", "r²SCAN+rVV10 relaxation in our DFT code, with the learned potential PET-MAD choosing the steps, 11 runs (112 to 133 atoms): 32 to 152 s each on 16 vCPUs (AMD EPYC).", "r²SCAN+rVV10 single point in our DFT code, with a search for lower electronic states, 16 runs (112 to 133 atoms): 43 to 91 s each on 16 vCPUs (AMD EPYC, Intel Xeon).", "r²SCAN+rVV10 relaxation of a molecule in our DFT code, with the learned potential PET-MAD choosing the steps, 3 runs (11 to 21 atoms): 18 to 25 s each on 8 vCPUs (AMD EPYC).", "r²SCAN+rVV10 single point of a molecule in our DFT code, with a search for lower electronic states, 3 runs (11 to 21 atoms): 28 to 49 s each on 8 vCPUs (AMD EPYC).", "r²SCAN+rVV10 search for saddles and their ends in our DFT code, with the learned potential PET-MAD choosing the steps, 3 runs (133 atoms): 1,455 to 1,872 s each on 16 vCPUs (AMD EPYC).", "search for the lowest product with the learned potential PET-MAD and D3(BJ) (133 atoms): 821 s on 16 vCPUs (AMD EPYC).", "rev-vdW-DF2 single point in our DFT code, with a search for lower electronic states, 2 runs (112 to 122 atoms): 30 to 62 s each on 16 vCPUs (AMD EPYC).", "RPBE single point in our DFT code, with a search for lower electronic states, 2 runs (112 to 122 atoms): 18 to 30 s each on 16 vCPUs (AMD EPYC).", "HSE06-D3(BJ) single point in our DFT code, with a search for lower electronic states, 2 runs (112 to 122 atoms): 13 to 16 s each on one H200.", "ωB97M-V single point in our DFT code, with a search for lower electronic states, 2 runs (112 to 122 atoms): 24 to 26 s each on one H200.", "rev-vdW-DF2 single point of a molecule in our DFT code, with a search for lower electronic states, 2 runs (11 to 21 atoms): 23 to 24 s each on 8 vCPUs (AMD EPYC).", "RPBE single point of a molecule in our DFT code, with a search for lower electronic states, 2 runs (11 to 21 atoms): 14 to 17 s each on 8 vCPUs (AMD EPYC, Intel Xeon).", "HSE06-D3(BJ) single point of a molecule in our DFT code, with a search for lower electronic states (21 atoms): 9 s on one H200.", "ωB97M-V single point of a molecule in our DFT code, with a search for lower electronic states (21 atoms): 16 s on one H200.", "HSE06-D3(BJ) single point of a molecule in our DFT code, with a search for lower electronic states (11 atoms): 37 s on 8 vCPUs (Intel Xeon).", "ωB97M-V single point of a molecule in our DFT code, with a search for lower electronic states (11 atoms): 68 s on 8 vCPUs (AMD EPYC).", "rev-vdW-DF2 single points on 6 structures in our DFT code, with a search for lower electronic states (133 atoms): 316 s on 16 vCPUs (AMD EPYC).", "RPBE single points on 6 structures in our DFT code, with a search for lower electronic states (133 atoms): 201 s on 16 vCPUs (AMD EPYC).", "HSE06-D3(BJ) single points on 6 structures in our DFT code, with a search for lower electronic states (133 atoms): 92 s on one H200.", "ωB97M-V single points on 6 structures in our DFT code, with a search for lower electronic states (133 atoms): 157 s on one H200.", "r²SCAN+rVV10 force constants by finite differences in our DFT code, 7 runs (112 to 133 atoms): 127 to 1,268 s each on 16 vCPUs (AMD EPYC, Intel Xeon).", "r²SCAN+rVV10 force constants by finite differences in our DFT code, 2 runs (11 to 21 atoms): 217 to 346 s each on 8 vCPUs (AMD EPYC)."]}